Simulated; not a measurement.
{"material": "amorphous SiO₂/largely crystalline HfO₂ with an oxide layer of 75% Eu and 25% U", "family": "dipole layers between amorphous silica and largely crystalline hafnia", "design": {"dopant": "Eu", "codopant": "U", "share": 25}, "added_cations_1e14_per_cm2": {"Eu": 5.44, "U": 1.81}, "method": "Learned potentials made this structure. NEP89 quenched the two films, and PET-MAD relaxed them, and then, with every mass set to 25 u, melted the middle of the stack at 5000 K, held it at 3200 K for 4.5 ps, cooled it to 1400 K in 9 ps and then to 100 K, and relaxed it. r²SCAN in VASP at 420 eV (PAW, Γ point, dipole correction) then relaxed it for up to 12 steps, towards 0.12 eV/Å. Atoms tagged 0 stayed where the potentials put them, and those tagged 2 moved as one body. A threshold shift is the vacuum step of a blank, which is the same stack with a layer of HfO₂, less this stack's. The learned potential is poor for open 4f shells, so it melted Y in place of Eu, and only the DFT relaxation tells the two apart. There Eu is trivalent, with its 4f electrons held in the core, so their levels are left out of the gap. Our DFT code has no PAW file of Eu, Gd or Yb with 4f in the core, so VASP calculated these cells. The undoped ones are our DFT code's.", "check_against_measurements": "This method missed its check: for six elements, differences between mean shifts were 0.32 V off, where 0.25 was allowed and predicting no change gives 0.44. That supports a large change's direction, and not its size. The other quantities are unchecked. No measured shift was compared for Eu. No measured shift was compared for U.", "limits": "There is no silicon channel, gate metal or fixed charge, and the layer was put at the interface by hand. The potentials have no explicit long-range electrostatics. PET-MAD's energies favour large dipoles more than r²SCAN's do, so it probably exaggerates differences between layers. The slab's free faces can set its gap. The melt's height is fixed by an assumed volume for each oxide, which the added thickness mostly repeats.", "note": "This is one small glass. Its step scatters from glass to glass by 0.6 to 1.2 V, depending on the layer, so only the mean of many is a prediction. A state's shares are of its weight inside VASP's PAW spheres, and another division would give other shares.", "zero_of_the_shifts": "The blank only adds HfO₂ to HfO₂, which should shift nothing, yet its vacuum step lies 0.26 ± 0.05 V from that of the stack with no layer, for an unknown cause. So the zero of these shifts is unsure by about that much, and those from the blank were mostly more negative than the measured ones.", "threshold_shift_of_all_cells_V": {"mean": -0.337, "standard_error": 0.071, "cells": 123, "mean_from_the_stack_with_no_layer": -0.099}, "r2SCAN": {"vacuum_step_hafnia_less_silica_eV": -0.115, "slab_gap_eV": 1.875, "highest_filled_state_shares": {"O": 0.91, "Si": 0.0, "Hf": 0.07, "U": 0.0, "Eu": 0.02}, "lowest_empty_state_shares": {"O": 0.04, "Si": 0.0, "Hf": 0.01, "U": 0.95, "Eu": 0.0}, "threshold_shift_V": -1.529, "largest_force_left_eV_per_angstrom": 0.452, "dopants": {"Eu": {"effective_coordination_number": 5.04, "oxygen_bond_angstrom": 2.304, "share_of_its_oxygens_on_Si": 0.41, "share_of_its_oxygens_on_Hf": 0.48}, "U": {"effective_coordination_number": 4.5, "oxygen_bond_angstrom": 2.044, "share_of_its_oxygens_on_Si": 0.0, "share_of_its_oxygens_on_Hf": 0.5}}, "Si_O_Si_bridges": 42, "oxygens_on_one_Si": 12, "O_O_bonds": 0}, "structure_from_the_learned_potentials": {"cell_angstrom": [10.5, 10.5, 30.0], "elements": "O O O O O O Si Si Si O O O Si O Si Si Si Si O O O O O Si O O O Si O O Si O O O Si O O O Si O O Si O O O O O Si Si O Si O O O O O Si O O Si O Si O Si Si Si O O Si O O O O Hf Hf O Hf Hf O O Hf O O O Hf O O O O O O O Hf O Hf O O O O O Hf Hf O O O Hf Hf Hf O Hf O Hf O O O Hf O Hf O O O O O Hf O O O O O Hf O O Hf O Hf O O O Hf O O Hf Hf O O O U O O O Eu O O O Eu O O O O Eu O O Eu Eu O U Eu", "tags": "11001100000011010001100001110101101101101100000100001011100001010101011112222112122221212122212121222122211211112112121221211112221211111111221211111111111111111111111", "positions_angstrom": [[0.165, 6.085, 12.126], [2.708, 5.896, 11.185], [2.245, 6.961, 6.199], [9.739, 0.756, 5.413], [1.396, 1.164, 11.386], [7.252, 9.593, 10.146], [4.377, 3.445, 6.981], [8.325, 4.834, 6.761], [2.793, 5.748, 7.128], [3.972, 4.904, 6.348], [1.731, 2.239, 9.051], [9.006, 8.667, 5.74], [5.531, 0.078, 12.343], [0.662, 4.334, 18.751], [6.05, 4.673, 8.989], [8.526, 1.037, 12.619], [5.438, 9.182, 6.817], [8.047, 7.608, 6.538], [8.058, 1.578, 7.184], [3.426, 2.85, 11.279], [0.255, 3.13, 15.68], [2.16, 9.079, 7.95], [0.265, 2.458, 6.989], [9.608, 6.411, 8.772], [4.755, 3.789, 8.541], [7.085, 4.02, 10.031], [3.3, 0.045, 17.454], [0.692, 10.196, 11.561], [3.973, 8.956, 6.142], [1.05, 3.824, 10.971], [6.451, 1.424, 7.061], [8.256, 2.175, 11.469], [8.35, 4.617, 12.337], [10.213, 9.863, 7.62], [9.066, 6.069, 11.849], [3.854, 3.403, 13.926], [1.187, 9.284, 5.542], [5.382, 5.915, 9.851], [4.41, 2.72, 12.616], [9.506, 5.06, 7.874], [9.018, 6.104, 10.225], [1.432, 5.045, 11.963], [5.422, 9.258, 8.46], [1.712, 4.614, 7.599], [3.032, 2.526, 6.867], [6.487, 8.022, 6.411], [5.645, 2.652, 6.349], [3.782, 6.498, 10.001], [9.346, 2.083, 6.323], [3.34, 6.514, 8.44], [2.411, 8.58, 6.414], [6.914, 4.845, 7.608], [8.765, 1.736, 14.048], [8.411, 7.38, 8.146], [0.553, 9.495, 10.079], [9.702, 0.017, 12.172], [1.948, 2.479, 10.66], [0.404, 7.352, 8.543], [8.251, 6.157, 5.824], [1.647, 2.975, 7.622], [6.047, 0.08, 6.258], [3.66, 1.146, 16.235], [5.942, 1.275, 8.594], [7.354, 3.51, 11.534], [10.173, 9.781, 5.999], [6.025, 10.389, 9.483], [8.738, 3.546, 5.839], [5.11, 0.242, 10.772], [0.667, 8.96, 8.564], [3.67, 5.308, 18.797], [1.582, 9.259, 12.511], [4.542, 1.147, 12.988], [1.63, 4.586, 13.472], [2.124, 4.488, 23.055], [9.122, 4.482, 23.061], [0.373, 0.346, 22.763], [0.378, 7.071, 24.156], [9.964, 2.877, 17.715], [5.513, 6.707, 21.01], [7.376, 5.597, 22.776], [2.202, 3.464, 15.101], [7.376, 0.348, 22.77], [5.627, 5.927, 24.587], [0.357, 3.068, 22.572], [3.874, 1.818, 24.156], [6.589, 1.574, 20.493], [2.123, 0.678, 24.573], [9.073, 4.571, 20.987], [5.621, 3.116, 24.541], [1.612, 7.111, 20.283], [2.133, 8.371, 24.519], [3.892, 8.32, 22.568], [0.369, 1.819, 24.155], [9.282, 0.99, 17.021], [3.883, 7.073, 24.156], [2.272, 1.21, 15.324], [9.128, 8.368, 24.533], [7.321, 8.915, 15.109], [2.129, 5.931, 24.579], [2.116, 3.118, 24.522], [5.628, 9.733, 23.052], [0.337, 5.451, 20.417], [9.124, 0.673, 24.581], [3.877, 0.348, 22.761], [5.633, 8.369, 24.531], [7.34, 7.071, 20.42], [7.38, 3.573, 20.169], [5.627, 4.482, 23.064], [7.072, 0.303, 12.808], [3.631, 6.464, 20.427], [7.522, 5.901, 15.136], [6.793, 4.55, 17.169], [5.619, 0.673, 24.579], [6.829, 8.71, 19.468], [3.073, 2.381, 19.752], [7.372, 1.819, 24.163], [2.058, 7.932, 16.702], [9.124, 9.732, 23.054], [2.198, 4.796, 20.994], [9.131, 5.926, 24.585], [3.882, 3.069, 22.575], [9.52, 7.092, 20.218], [3.88, 5.595, 22.771], [2.584, 3.764, 18.293], [9.207, 9.77, 20.899], [5.507, 3.945, 20.97], [1.26, 1.798, 18.029], [9.115, 3.116, 24.539], [7.37, 3.066, 22.578], [2.126, 9.737, 23.048], [7.268, 5.521, 19.14], [0.374, 5.594, 22.77], [4.717, 2.068, 20.847], [6.329, 3.216, 18.449], [0.333, 8.71, 20.354], [5.182, 8.309, 16.682], [3.567, 2.705, 16.8], [0.742, 9.743, 18.637], [5.223, 9.395, 18.376], [4.376, 0.175, 19.873], [0.372, 8.319, 22.57], [7.38, 7.073, 24.163], [2.411, 0.454, 19.289], [7.382, 8.317, 22.573], [1.94, 9.909, 20.94], [2.344, 4.906, 16.483], [6.359, 7.419, 14.502], [5.921, 3.29, 12.242], [3.918, 7.879, 18.97], [4.154, 7.881, 10.692], [3.262, 7.975, 12.747], [8.82, 4.364, 17.033], [7.0, 3.131, 15.695], [6.622, 0.178, 17.742], [6.473, 7.787, 11.029], [8.172, 7.272, 12.381], [5.68, 6.51, 12.951], [5.167, 5.719, 16.551], [5.29, 9.034, 12.794], [8.054, 0.381, 19.344], [3.844, 7.273, 14.671], [5.015, 0.731, 15.571], [8.807, 3.889, 14.802], [0.732, 0.129, 16.602], [8.9, 2.419, 19.347], [3.578, 6.869, 16.763], [7.126, 0.916, 15.754]]}, "structure_after_r2SCAN": {"cell_angstrom": [10.5, 10.5, 30.0], "elements": "O O O O O O Si Si Si O O O Si O Si Si Si Si O O O O O Si O O O Si O O Si O O O Si O O O Si O O Si O O O O O Si Si O Si O O O O O Si O O Si O Si O Si Si Si O O Si O O O O Hf Hf O Hf Hf O O Hf O O O Hf O O O O O O O Hf O Hf O O O O O Hf Hf O O O Hf Hf Hf O Hf O Hf O O O Hf O Hf O O O O O Hf O O O O O Hf O O Hf O Hf O O O Hf O O Hf Hf O O O U O O O Eu O O O Eu O O O O Eu O O Eu Eu O U Eu", "tags": "11001100000011010001100001110101101101101100000100001011100001010101011112222112122221212122212121222122211211112112121221211112221211111111221211111111111111111111111", "positions_angstrom": [[0.236, 6.084, 12.028], [2.779, 5.903, 11.154], [2.245, 6.961, 6.199], [9.739, 0.756, 5.413], [1.476, 1.148, 11.381], [7.38, 9.644, 10.033], [4.377, 3.445, 6.981], [8.325, 4.834, 6.761], [2.793, 5.748, 7.128], [3.972, 4.904, 6.348], [1.731, 2.239, 9.051], [9.006, 8.667, 5.74], [5.637, 0.104, 12.364], [0.985, 4.482, 18.611], [6.05, 4.673, 8.989], [8.651, 1.09, 12.516], [5.438, 9.182, 6.817], [8.047, 7.608, 6.538], [8.058, 1.578, 7.184], [3.534, 2.816, 11.175], [0.592, 3.239, 15.629], [2.16, 9.079, 7.95], [0.265, 2.458, 6.989], [9.608, 6.411, 8.772], [4.755, 3.789, 8.541], [7.138, 4.044, 9.979], [3.603, 0.204, 17.343], [0.753, 10.192, 11.544], [3.973, 8.956, 6.142], [1.154, 3.802, 11.032], [6.451, 1.424, 7.061], [8.369, 2.194, 11.337], [8.428, 4.636, 12.251], [10.213, 9.863, 7.62], [9.135, 6.1, 11.833], [3.986, 3.53, 13.761], [1.187, 9.284, 5.542], [5.405, 5.926, 9.82], [4.516, 2.726, 12.516], [9.506, 5.06, 7.874], [8.983, 6.171, 10.217], [1.526, 5.075, 11.958], [5.422, 9.258, 8.46], [1.712, 4.614, 7.599], [3.032, 2.526, 6.867], [6.487, 8.022, 6.411], [5.645, 2.652, 6.349], [3.827, 6.527, 9.983], [9.346, 2.083, 6.323], [3.34, 6.514, 8.44], [2.411, 8.58, 6.414], [6.914, 4.845, 7.608], [9.04, 1.824, 13.885], [8.411, 7.38, 8.146], [0.628, 9.479, 10.075], [9.732, -0.004, 12.046], [2.023, 2.46, 10.65], [0.404, 7.352, 8.543], [8.251, 6.157, 5.824], [1.647, 2.975, 7.622], [6.047, 0.08, 6.258], [3.958, 1.316, 16.14], [5.942, 1.275, 8.594], [7.457, 3.516, 11.463], [10.173, 9.781, 5.999], [6.083, 10.386, 9.46], [8.738, 3.546, 5.839], [5.218, 0.195, 10.785], [0.667, 8.96, 8.564], [4.071, 5.44, 18.652], [1.595, 9.279, 12.559], [4.591, 1.162, 12.934], [1.745, 4.751, 13.492], [2.479, 4.617, 22.863], [9.476, 4.611, 22.869], [0.728, 0.475, 22.571], [0.733, 7.2, 23.964], [10.317, 2.982, 17.615], [5.868, 6.835, 20.832], [7.731, 5.726, 22.584], [2.479, 3.618, 15.081], [7.731, 0.477, 22.578], [5.982, 6.056, 24.395], [0.712, 3.197, 22.38], [4.229, 1.947, 23.964], [6.95, 1.695, 20.313], [2.478, 0.807, 24.381], [9.408, 4.728, 20.812], [5.976, 3.245, 24.349], [1.981, 7.222, 20.181], [2.488, 8.5, 24.327], [4.247, 8.449, 22.376], [0.724, 1.948, 23.963], [9.61, 1.103, 16.937], [4.238, 7.202, 23.964], [2.582, 1.382, 15.223], [9.483, 8.498, 24.341], [7.533, 8.927, 15.004], [2.484, 6.06, 24.387], [2.471, 3.247, 24.33], [5.983, 9.862, 22.86], [0.668, 5.589, 20.269], [9.479, 0.802, 24.389], [4.232, 0.477, 22.569], [5.988, 8.498, 24.339], [7.701, 7.164, 20.268], [7.724, 3.688, 20.0], [5.982, 4.611, 22.872], [7.172, 0.427, 12.805], [3.982, 6.548, 20.312], [7.891, 6.006, 15.043], [7.123, 4.699, 17.03], [5.974, 0.802, 24.387], [7.17, 8.78, 19.298], [3.486, 2.492, 19.598], [7.727, 1.948, 23.971], [2.28, 8.152, 16.585], [9.478, 9.861, 22.862], [2.562, 4.888, 20.782], [9.486, 6.055, 24.393], [4.237, 3.198, 22.383], [9.888, 7.213, 20.008], [4.235, 5.724, 22.579], [2.908, 3.916, 18.256], [9.569, 9.848, 20.756], [5.857, 4.054, 20.802], [1.59, 1.938, 17.969], [9.47, 3.245, 24.347], [7.725, 3.195, 22.386], [2.481, 9.866, 22.856], [7.607, 5.645, 18.981], [0.729, 5.723, 22.578], [5.095, 2.157, 20.71], [6.686, 3.332, 18.288], [0.7, 8.812, 20.219], [5.36, 8.51, 16.569], [3.853, 2.873, 16.715], [1.067, 9.885, 18.545], [5.56, 9.526, 18.317], [4.713, 0.269, 19.747], [0.727, 8.448, 22.378], [7.735, 7.202, 23.971], [2.735, 0.604, 19.164], [7.737, 8.446, 22.381], [2.297, 10.031, 20.785], [2.687, 5.088, 16.436], [6.485, 7.41, 14.557], [6.037, 3.245, 12.158], [4.204, 7.98, 18.82], [4.216, 7.911, 10.657], [3.34, 8.002, 12.748], [9.135, 4.445, 16.936], [7.307, 3.286, 15.546], [6.898, 0.272, 17.611], [6.611, 7.799, 10.996], [8.301, 7.316, 12.413], [5.825, 6.525, 12.941], [5.597, 5.979, 16.354], [5.436, 9.055, 12.797], [8.482, 0.484, 19.139], [4.049, 7.341, 14.68], [5.29, 0.911, 15.422], [9.165, 4.027, 14.676], [1.094, 0.129, 16.459], [9.273, 2.571, 19.245], [3.829, 7.052, 16.762], [7.433, 1.024, 15.608]]}, "run_times": ["melt and quench of 2 cells with the learned potential PET-MAD, 64 runs (167 atoms): 3,577 to 6,317 s each on 4 vCPUs (AMD EPYC, Intel Xeon).", "r²SCAN relaxation in VASP, 128 runs (167 atoms): 1,064 to 16,756 s each on 16 vCPUs (AMD EPYC, Intel Xeon).", "HSE06 single point in VASP, 4 runs (167 atoms): 1,799 to 2,546 s each on 16 vCPUs (AMD EPYC)."]}